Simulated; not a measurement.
{"formula": "ZrS3", "space_group": "Cmcm", "property": "dielectric response", "method": {"name": "r²SCAN perturbation theory for the field, and r²SCAN+rVV10 finite displacements for the vibrations, at 0 K", "program": "dft"}, "notes": ["In our tests on crystals that have gaps under 1.5 eV and no Pb or Bi, the electronic permittivity was up to 40% off.", "The indices and the reflectance, at normal incidence, hold well below the gap and above the vibrations, and the polarisability is by Clausius and Mossotti's relation. A single permittivity is a mean over directions, and the single index and the reflectance follow from the mean electronic permittivity. The principal indices are listed lowest first, and the birefringence is their spread.", "Tensors have x along a and y in the plane of a and b, and a Born tensor is that of the atom at its site's listed position, with a row for each direction of the field. An element's sites are numbered in the structure's order.", "The listed frequencies are harmonic, at Γ and transverse, with each degenerate set given once. Stability away from Γ wasn't calculated.", "The remaining notes are on the crystal's structure and ground state.", "The gap in r²SCAN+rVV10 is typically 20 to 30% too narrow, by our tests."], "caution": "Some of these results are doubtful; see the notes after them.", "structure": {"cell": {"a": 5.144, "b": 18.237, "c": 3.637}, "sites": [["Zr", "4c", 0, 0.1742, 0.25], ["S", "4c", 0, 0.7233, 0.25], ["S", "8g", 0.2015, 0.9118, 0.25]], "relaxed_in": "r²SCAN+rVV10", "starting_structure": "a calculated one from the Alexandria database"}, "values": {"static_permittivity": 9.88, "electronic_permittivity": 6.78, "ionic_permittivity": 3.1, "refractive_index": 2.6, "principal_refractive_indices": [2.27, 2.65, 2.857], "birefringence": 0.587, "reflectance_below_the_gap": 0.198, "electronic_polarisability_Å3_per_formula_unit": 13.4, "static_permittivity_tensor": [[8.92, 0, 0], [0, 5.65, 0], [0, 0, 15.1]], "electronic_permittivity_tensor": [[7.02, 0, 0], [0, 5.15, 0], [0, 0, 8.17]], "born_charges_e": [{"site": "Zr", "mean": 3.5, "tensor": [[2.79, 0, 0], [0, 2.03, 0], [0, 0, 5.67]]}, {"site": "S1", "mean": -1.89, "tensor": [[-2.22, 0, 0], [0, -1.06, 0], [0, 0, -2.4]]}, {"site": "S2", "mean": -0.8, "tensor": [[-0.29, -0.01, 0], [-0.53, -0.48, 0], [0, 0, -1.64]]}], "infrared_active_frequencies_cm-1": [111, 218, 240, 242, 276, 301, 350, 530], "permittivity_that_each_adds": [0.03, 0.0, 0.25, 2.3, 0.04, 0.35, 0.11, 0.02], "other_optical_frequencies_cm-1": [62, 97, 107, 135, 141, 148, 233, 238, 268, 283, 318, 324, 536], "highest_polar_longitudinal_frequency_cm-1": 533}, "measured": ["Measured on ZrS3 (P21/m): highest zone-centre phonon 527 cm⁻¹ (298 K, Ag mode, Raman).", "Measured on ZrS3 (monoclinic ZrS3 type, P21/m): highest zone-centre phonon 527 cm⁻¹ (Raman spectroscopy).", "Measured on ZrS3 (ZrSe3 type, P21/m): highest zone-centre phonon 530 cm⁻¹ (Ag mode, S-S pair stretch, Raman)."], "ground_state": {"method": "r²SCAN+rVV10", "program": "dft", "energy_above_hull_meV_per_atom": 7, "magnetic_order": "none"}, "notes_on_the_results": {"notes": ["Light that passes straight through the layers has indices of 2.650 and 2.857, which differ by 0.207. The least direct gap is only 1.26 eV in r²SCAN, whose gaps are usually too narrow, so the electronic permittivity and the figures that follow from it may be too large. In our tests r²SCAN's ε∞ was 7% above measurement in GaAs, but 29% in Cu₂O, whose band edge has d states.", "For a field straight across the layers the static permittivity is 5.65. Of the 3.10 that the ions add to the mean permittivity, 2.30 comes from the vibration at 242 cm⁻¹ (kinetic energy 50% Zr and 50% S), 0.35 from that at 301 cm⁻¹ (60% S and 40% Zr) and 0.25 from that at 240 cm⁻¹ (99% S). The polar vibrations' mean frequency, weighted by what each adds and taken over inverse squares, is 250 cm⁻¹.", "The lowest optical vibration's kinetic energy is 91% S, and the highest one's 99% S.", "The structure's symmetry forbids piezoelectricity.", "The remaining notes are on the crystal's structure and ground state.", "The crystal lies 7 meV per atom above another structure of this formula, one from the Materials Project in space group P2_1/m."], "on_the_method": {"known_error": "In our tests against measurements, in r²SCAN, electronic permittivities over 5, in transition metals' compounds, were typically 16% too high (12 crystals), and static ones under 20 in those compounds were 13% off (10, mostly measured at room temperature)."}}, "run_times": {"this_property": ["r²SCAN+rVV10 finite-difference Γ-point phonons with their ground state (8 atoms, 120 k-points): 31 s on 16 vCPUs (AMD EPYC).", "r²SCAN DFPT permittivity and Born charges with their ground state (8 atoms, 120 k-points, further k-points of its own for the field's response): 16 s on 16 vCPUs (AMD EPYC).", "Together these used 13 vCPU-minutes."]}}